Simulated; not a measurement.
{"formula": "LaAlGe", "space_group": "I4_1md", "property": "orbital make-up of the electronic states", "method": {"name": "r²SCAN, with Löwdin's projections of the states", "program": "our DFT code", "known_error": "In our tests on 61 crystals, our DFT code and VASP agreed within 0.05 eV on a centre and 1 point on a share nine times in ten, but another choice of orbitals often changes a share by 10 to 60% of itself, and typically moves a centre by 0.1 eV, or by 0.3 for an early metal's d and 0.7 for a metal's p."}, "notes": ["Our DFT code projects the states on free atoms' orbitals, made orthogonal by Löwdin's method, and our own script averages over energy, so counts and shares are approximate.", "A shell's centre is the mean energy of the middle 80% of its filled states, over all its element's atoms, and its marks are the means around their 10% and 90% points. Its count includes its share of the bonds, so a formally empty shell has one too.", "Energies are from the Fermi level, and states are counted down to −12 eV, or −17 for La 5d, Al 3p, Ge 4s and Ge 4p. A shell may have gaps between its marks, so its centre is a mean and needn't be a level. Weight in a distant band can pull a mark far out, and the centre too.", "Densities of states are of both spins, and are converged to about 5%, except beside narrow peaks and in dips. Those at the Fermi level are averaged over about 0.1 eV, so beside a steep edge they take in its tail.", "The rest of the states lies in shells that aren't named, such as most elements' outer s, or in no orbital, as between the atoms. Most metals' empty p shells aren't projected on, so their neighbours' counts and shares take in part of that weight.", "The d shell of La is wide enough to take in part of the neighbours' states, so its weight in the filled states and at the Fermi level can be too high.", "The f shell of La is empty in the free atom, so its count is mixed in from other states, and its weight in the filled states and at the Fermi level depends much on the projection."], "structure": {"cell": {"a": 4.377, "c": 14.759}, "sites": [["La", "4a", 0, 0, 0], ["Al", "4a", 0, 0, 0.4167], ["Ge", "4a", 0, 0, 0.5837]], "relaxed_in": "r²SCAN", "starting_structure": "a measured one from the Crystallography Open Database"}, "values": {"filled_shells": {"La 5d": {"electrons_per_atom": 2.3, "centre_eV": -2.16, "lower_mark_eV": -7.0, "upper_mark_eV": -0.5}, "La 4f": {"electrons_per_atom": 0.1, "centre_eV": -1.94, "lower_mark_eV": -5.5, "upper_mark_eV": -0.3}, "Al 3p": {"electrons_per_atom": 2.0, "centre_eV": -3.34, "lower_mark_eV": -9.3, "upper_mark_eV": -1.0}, "Ge 4s": {"electrons_per_atom": 1.2, "centre_eV": -9.47, "lower_mark_eV": -10.2, "upper_mark_eV": -6.3}, "Ge 4p": {"electrons_per_atom": 3.0, "centre_eV": -3.15, "lower_mark_eV": -5.9, "upper_mark_eV": -1.5}}, "states_at_the_fermi_level_per_eV_per_atom": 0.12, "mean_states_per_eV_per_atom_in_ranges_from_the_fermi_level": {"−1.5 to 0 eV": 0.44, "−0.3 to 0 eV": 0.21, "0 to 0.3 eV": 0.23, "0 to 1.5 eV": 0.65}, "shares_at_the_fermi_level_percent": {"La 5d": 48, "Al 3p": 17, "Ge 4p": 13, "La 4f": 9, "Ge 4s": 3, "the rest": 9}, "states_at_the_fermi_level_per_eV_per_atom_of_its_element": {"La 5d": 0.17, "La 4f": 0.034, "Al 3p": 0.062, "Ge 4s": 0.012, "Ge 4p": 0.047}}, "ground_state": {"method": "r²SCAN", "program": "our DFT code", "energy_above_hull_meV_per_atom": 0, "magnetic_order": "none"}, "notes_on_the_results": {"notes": ["Within 1.5 eV of the Fermi level the density of states, per eV and atom and averaged over about 0.1 eV, is highest (1.14) at +1.35 eV. Within 1.5 eV of the Fermi level it is lowest (0.090) at −0.05 eV."]}, "run_times": {"this_property": ["Our DFT code, r²SCAN single point with density of states (6 atoms, 9×9×9 k-mesh, 16×16×16 k-mesh for the density of states): 32 s on 16 vCPUs (AMD EPYC)."]}}